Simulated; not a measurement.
{"formula": "RbAgZrTe2S", "space_group": "P2_1/m", "property": "orbital make-up of the electronic states", "method": {"name": "r²SCAN+rVV10, with Löwdin's projections of the states", "program": "our DFT code", "known_error": "In our tests on 61 crystals, our DFT code and VASP agreed within 0.05 eV on a centre and 1 point on a share nine times in ten, but another choice of orbitals often changes a share by 10 to 60% of itself, and typically moves a centre by 0.1 eV, or by 0.3 for an early metal's d and 0.7 for a metal's p."}, "notes": ["Our DFT code projects the states on free atoms' orbitals, made orthogonal by Löwdin's method, and our own script averages over energy, so counts and shares are approximate.", "A shell's centre is the mean energy of the middle 80% of its filled states, over all its element's atoms, and its marks are the means around their 10% and 90% points. Its count includes its share of the bonds, so a formally empty shell has one too.", "Energies are from the valence-band top, and states are counted down to −12 eV, or −17 for Rb 4p, Zr 4d, Te 5s, Te 5p and S 3p. A shell may have gaps between its marks, so its centre is a mean and needn't be a level. Weight in a distant band can pull a mark far out, and the centre too.", "The shares of the highest filled and the lowest empty state are means over any states that are degenerate with them. Those within 0.3 eV can differ, since a flatter band nearby can outweigh that state.", "The rest of the states lies in shells that aren't named, such as most elements' outer s, or in no orbital, as between the atoms. Most metals' empty p shells aren't projected on, so their neighbours' counts and shares take in part of that weight.", "These states are calculated without spin–orbit coupling, which would split Rb 4p and Te 5p.", "The remaining notes are on the crystal's structure and ground state.", "r²SCAN+rVV10 puts Cu's and Ag's filled d levels too high, so such a compound's gap is typically 0.6 to 1.1 eV too narrow, and can close."], "values": {"filled_shells": {"Rb 4p": {"electrons_per_atom": 6.0, "centre_eV": -11.93, "lower_mark_eV": -12.2, "upper_mark_eV": -11.4}, "Ag 4d": {"electrons_per_atom": 9.8, "centre_eV": -4.79, "lower_mark_eV": -5.5, "upper_mark_eV": -3.1}, "Zr 4d": {"electrons_per_atom": 2.7, "centre_eV": null, "lower_mark_eV": null, "upper_mark_eV": -1.5}, "Te 5s": {"electrons_per_atom": 1.8, "centre_eV": -11.33, "lower_mark_eV": -12.1, "upper_mark_eV": -8.8}, "Te 5p": {"electrons_per_atom": 4.7, "centre_eV": -2.71, "lower_mark_eV": -5.0, "upper_mark_eV": -1.3}, "S 3p": {"electrons_per_atom": 4.7, "centre_eV": -3.93, "lower_mark_eV": -5.2, "upper_mark_eV": -2.0}}, "shares_within_0.3_eV_of_the_valence_band_top_percent": {"Te 5p": 67, "Zr 4d": 17, "Ag 4d": 10, "S 3p": 3, "the rest": 2}, "shares_within_0.3_eV_of_the_conduction_band_bottom_percent": {"Zr 4d": 73, "S 3p": 10, "Te 5p": 5, "Te 5s": 1, "Ag 4d": 1, "the rest": 10}, "shares_of_the_highest_filled_state_percent": {"Te 5p": 68, "Zr 4d": 17, "Ag 4d": 10, "S 3p": 4, "the rest": 1}, "shares_of_the_lowest_empty_state_percent": {"Zr 4d": 73, "S 3p": 12, "Te 5s": 2, "Te 5p": 1, "the rest": 11}}, "structure": {"cell": {"a": 8.819, "b": 4.076, "c": 10.367, "beta": 111.98}, "sites": [["Rb", "2e", 0.2304, 0.25, 0.2325], ["Ag", "2e", 0.426, 0.25, 0.8959], ["Zr", "2e", 0.8291, 0.25, 0.3552], ["Te", "2e", 0.4013, 0.25, 0.6234], ["Te", "2e", 0.774, 0.25, 0.0634], ["S", "2e", 0.977, 0.25, 0.6244]], "relaxed_in": "r²SCAN+rVV10", "starting_structure": "a calculated one from the Open Quantum Materials Database"}, "ground_state": {"method": "r²SCAN+rVV10", "program": "our DFT code", "energy_above_hull_meV_per_atom": 0, "magnetic_order": "none"}, "notes_on_the_results": {"notes": ["Part of Zr 4d lies far down, among the s bands, which pull its lower mark down to −9.1 eV, and can pull its centre too, which comes out at −3.69 eV, so neither is given as a value.", "The highest energy at which Rb 4p holds most of the states is −11.77 eV, and the next band begins 0.15 eV above that."]}, "run_times": {"this_property": ["Our DFT code, r²SCAN+rVV10 single point with density of states (12 atoms, 84 k-points, 588-point k-mesh for the density of states): 69 s on 16 vCPUs (Intel Xeon)."]}}